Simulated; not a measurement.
{"material": "amorphous Zn₅₂Ga₄₈ oxide", "nominal_atomic_percent": {"Ga": 21.43, "O": 55.36, "Zn": 23.21}, "how_its_cells_were_made": "The learned potential PET-MAD-S 1.6 cooled 6 melts of about 103 atoms (starting temperature 2900 to 3300 K) at 63 to 72 K/ps, with its pressure corrected to DFT's, to 45% of their starting temperature, and then to 300 K in a few ps. VASP, in r²SCAN+rVV10 without spin, then relaxed each glass's atoms and volume at 0 K. Springs kept the hot anions from pairing. So fast a quench leaves more disorder than a real glass has, and the composition may really crystallise or unmix.", "cell": "Number 2 of 6. One cell's values scatter about the glass's.", "atoms_in_the_cell": {"Ga": 22, "O": 56, "Zn": 23}, "structure": {"method": "A learned potential's quench, last relaxed in r²SCAN+rVV10 by our DFT code.", "cubic_cell_side_angstrom": 10.847, "positions_angstrom": {"Ga": [[4.25, 0.08, 5.7], [0.11, 5.26, 1.16], [3.82, 2.33, 3.72], [8.28, 5.14, 0.19], [2.16, 6.66, 6.56], [5.64, 1.53, 1.0], [7.85, 0.58, 6.93], [5.27, 6.51, 6.78], [5.58, 0.5, 8.77], [9.85, 6.57, 6.08], [10.55, 10.47, 2.23], [3.13, 5.18, 0.66], [10.48, 1.14, 8.46], [0.57, 7.17, 3.5], [6.45, 6.95, 1.32], [8.25, 10.56, 10.6], [1.78, 7.09, 9.16], [3.36, 2.62, 9.74], [7.31, 6.11, 4.31], [1.37, 2.28, 1.36], [5.01, 9.54, 0.43], [9.13, 1.37, 4.41]], "O": [[9.32, 4.3, 1.68], [10.26, 8.62, 3.45], [7.86, 1.78, 3.15], [4.05, 4.27, 10.22], [1.53, 4.1, 0.83], [10.53, 0.2, 4.08], [7.18, 7.4, 2.97], [2.3, 7.7, 3.09], [7.91, 10.31, 4.62], [4.87, 1.58, 10.15], [1.03, 10.81, 8.59], [3.74, 6.57, 5.6], [2.47, 0.6, 5.59], [0.4, 8.2, 9.42], [10.63, 2.86, 7.98], [3.1, 2.54, 7.95], [3.85, 5.34, 2.3], [9.52, 5.17, 7.13], [4.24, 10.77, 7.61], [9.64, 0.16, 7.07], [4.8, 9.39, 4.91], [10.77, 7.09, 1.47], [9.15, 5.96, 4.43], [10.1, 5.43, 10.28], [4.92, 2.63, 2.25], [6.68, 7.07, 5.73], [3.54, 9.67, 10.19], [4.98, 7.84, 0.95], [1.09, 9.89, 1.19], [5.52, 7.61, 8.26], [0.77, 6.81, 5.4], [6.89, 1.6, 8.17], [9.31, 1.07, 9.85], [8.75, 9.13, 9.46], [10.58, 1.51, 1.69], [10.41, 2.8, 4.7], [2.39, 6.72, 10.84], [5.06, 1.55, 4.89], [1.58, 5.62, 8.02], [6.77, 9.98, 7.15], [9.5, 8.27, 6.58], [2.12, 1.66, 10.67], [6.38, 10.1, 10.02], [8.13, 7.05, 0.45], [2.57, 8.02, 7.74], [8.76, 10.02, 1.53], [3.24, 3.7, 4.84], [5.15, 4.82, 7.44], [6.5, 5.15, 0.95], [0.77, 5.3, 3.12], [7.4, 1.6, 0.47], [5.56, 10.69, 1.79], [8.11, 2.1, 5.83], [7.58, 4.29, 9.55], [6.5, 4.5, 4.11], [2.23, 1.86, 2.94]], "Zn": [[1.82, 8.13, 1.21], [5.55, 4.44, 2.44], [2.34, 0.82, 7.51], [9.98, 4.37, 3.67], [5.73, 4.6, 9.28], [7.12, 8.64, 8.57], [6.66, 2.66, 4.58], [1.81, 10.55, 10.37], [9.79, 7.57, 10.4], [8.86, 2.36, 1.54], [1.14, 1.5, 4.52], [2.62, 5.13, 3.74], [3.67, 8.11, 4.23], [10.29, 9.25, 8.09], [8.93, 7.95, 2.18], [6.68, 9.01, 5.45], [10.74, 4.7, 8.6], [9.55, 3.38, 6.45], [7.94, 2.45, 9.55], [4.08, 8.91, 8.46], [7.22, 10.66, 2.84], [3.83, 3.7, 6.64], [9.69, 9.48, 5.11]]}}, "density": {"method": "The volume that VASP's r²SCAN+rVV10 gave after the learned potential's quench.", "known_error": "It was 4% from the measured density (root mean square) in 45 oxide glasses and dense films.", "g_per_cm3": 5.12}, "thermal_conductivity": {"method": "Calculated by the harmonic theory of Allen and Feldman, in r²SCAN+rVV10 without spin, by our plane-wave PAW DFT code. That relaxed the cell's atoms again at its volume, to 0.003 eV/Å, and found its force constants by perturbation theory, at 500 eV and Γ. They were interpolated to 4×4×4 wavevectors, with the long-ranged forces of the Born charges. A mode's diffusivity sums its couplings to the others by the heat flux, and we gave that sum's delta function a Gaussian's standard deviation of 0.98 meV, which is four spacings of the lower half of the modes. The modes have Bose–Einstein statistics, and the structure is frozen at every temperature. Anharmonicity, the long free paths of sound waves, any electrons' heat and a film's interfaces are left out.", "known_error": "It usually reads low, and it failed its check on films. For about 55 bulk oxide glasses at room temperature, it gave a median 0.8 of the measured value, and 0.65 to 1.1 for eight in ten. About a quarter of those were measured as diffusivities, which we multiplied by our own heat capacities. For 19 oxide and nitride films the median was 0.8 too, but that range was 0.5 to 1.6, and it predicted the changes between one laboratory's films no better than assuming none. In–Zn and In–Ga–Zn oxides read 0.45 to 0.75, and no oxide of Hf or Zr could be checked. Other temperatures are nearly unchecked, and the cold values can be much lower still, as Si₃N₄'s was at 100 K.", "at_300_k_w_per_m_k": 0.759, "along_x_y_and_z_at_300_k_w_per_m_k": [0.736, 0.758, 0.782], "by_temperature_w_per_m_k": {"100 K": 0.468, "150 K": 0.589, "200 K": 0.667, "250 K": 0.721, "300 K": 0.759, "400 K": 0.805, "500 K": 0.831, "600 K": 0.846}}, "dielectric_response": {"method": "Perturbation theory in r²SCAN+rVV10 by our DFT code, on a shifted 2×2×2 mesh, with the ions' part from the harmonic modes at Γ. One soft mode can dominate that part in a cell.", "known_error": "These weren't themselves checked against measurements. In 356 oxide cells both constants were a median 2% above those of a method in VASP, whose static constant erred by about 25% against measured oxides. That one was 1.6 to 1.8 times too high for five of nine films with much La or Zr, and only 0.4 to 0.6 of the four highest measured constants, those of Nb₂O₅, SrTa₂O₆, LaLuO₃ and a bismuth borate.", "electronic_dielectric_constant": 3.65, "static_dielectric_constant": 12.2, "mean_born_charges_e": {"Ga": 2.8, "O": -1.95, "Zn": 2.08}}, "run_times": ["r²SCAN+rVV10 relaxation, perturbation theory with a field and Allen–Feldman sums in our DFT code (101 atoms): 775 s on 16 vCPUs (Intel Xeon)."]}